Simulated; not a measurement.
{"formula": "Mg3CrRh4", "space_group": "P4/mmm", "property": "orbital make-up of the electronic states", "method": {"name": "r²SCAN, with Löwdin's projections of the states", "program": "our DFT code", "known_error": "In our tests on 61 crystals, our DFT code and VASP agreed within 0.05 eV on a centre and 1 point on a share nine times in ten, but another choice of orbitals often changes a share by 10 to 60% of itself, and typically moves a centre by 0.1 eV, or by 0.3 for an early metal's d and 0.7 for a metal's p."}, "notes": ["Our DFT code projects the states on free atoms' orbitals, made orthogonal by Löwdin's method, and our own script averages over energy, so counts and shares are approximate.", "A shell's centre is the mean energy of the middle 80% of its filled states, over all its element's atoms, and its marks are the means around their 10% and 90% points. Its count includes its share of the bonds, so a formally empty shell has one too.", "Energies are from the Fermi level, and states are counted down to −12 eV, or −17 for Cr 3d. A shell may have gaps between its marks, so its centre is a mean and needn't be a level. Weight in a distant band can pull a mark far out, and the centre too.", "Densities of states are of both spins, and are converged to about 5%, except beside narrow peaks and in dips. Those at the Fermi level are averaged over about 0.1 eV, so beside a steep edge they take in its tail.", "The rest of the states lies in shells that aren't named, such as most elements' outer s, or in no orbital, as between the atoms. Most metals' empty p shells aren't projected on, so their neighbours' counts and shares take in part of that weight.", "The remaining notes are on the crystal's structure and ground state.", "r²SCAN puts the magnetic metals Cr, Fe and Co too low in energy beside many of their compounds, so one that has been made can seem unstable, most of all where that element is among its competing phases.", "r²SCAN can give a metal moments that are too large, or that the real one lacks, and can choose the wrong order."], "structure": {"cell": {"a": 3.058, "c": 12.35}, "sites": [["Mg", "1a", 0, 0, 0], ["Mg", "2g", 0, 0, 0.2498], ["Cr", "1b", 0, 0, 0.5], ["Rh", "2h", 0.5, 0.5, 0.1264], ["Rh", "2h", 0.5, 0.5, 0.3836]], "relaxed_in": "r²SCAN", "starting_structure": "a calculated one from the Alexandria database"}, "values": {"filled_shells": {"Cr 3d": {"electrons_per_atom": 4.8, "centre_eV": -2.23, "lower_mark_eV": -4.4, "upper_mark_eV": -0.4}, "Rh 4d": {"electrons_per_atom": 8.7, "centre_eV": -2.2, "lower_mark_eV": -4.0, "upper_mark_eV": -0.7}}, "states_at_the_fermi_level_per_eV_per_atom": 0.48, "mean_states_per_eV_per_atom_in_ranges_from_the_fermi_level": {"−1.5 to 0 eV": 1.24, "−0.3 to 0 eV": 0.6, "0 to 0.3 eV": 0.52, "0 to 1.5 eV": 0.41}, "shares_at_the_fermi_level_percent": {"Rh 4d": 55, "Cr 3d": 20, "the rest": 25}, "states_at_the_fermi_level_per_eV_per_atom_of_its_element": {"Cr 3d": 0.77, "Rh 4d": 0.53}}, "ground_state": {"method": "r²SCAN", "program": "our DFT code", "energy_above_hull_meV_per_atom": 19, "magnetic_order": "antiferromagnetic"}, "notes_on_the_results": {"notes": ["Within 1.5 eV of the Fermi level the density of states, per eV and atom and averaged over about 0.1 eV, is highest (1.75) at −1.00 eV. Within 1.5 eV of the Fermi level it is lowest (0.19) at +1.25 eV.", "The remaining notes are on the crystal's structure and ground state.", "The crystal lies 19 meV per atom above another structure of this formula, one from our own calculations in space group P4/mmm too but with its atoms arranged differently."]}, "run_times": {"this_property": ["Our DFT code, r²SCAN single point with density of states (16 atoms, 216 k-points, 1,386-point k-mesh for the density of states, spin-polarised): 2.2 min on 16 vCPUs (AMD EPYC)."]}}